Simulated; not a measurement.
{"formula": "ZnBeGe2N4", "space_group": "I-4", "property": "spin–orbit splittings at the band edges", "method": {"name": "r²SCAN with spin–orbit coupling", "program": "dft", "known_error": "In our tests on 11 semiconductors with no atom heavier than tellurium, r²SCAN's split-off energies were typically 5% under the measured ones (in Carrier and Wei, arXiv:cond-mat/0403409), while its gaps are usually too narrow, and its spin splittings have had only one test against measurement (Sakano et al., arXiv:1205.3005)."}, "notes": ["The bands, and so the gap, were made self-consistent with spin–orbit coupling, with no atom moved.", "The remaining notes are on the crystal's structure and ground state.", "The gap in r²SCAN is typically 20 to 30% too narrow, by our tests."], "values": {"r²SCAN_gap_without_the_coupling_eV": 2.91, "r²SCAN_gap_with_the_coupling_eV": 2.91, "valence_top_at": "Γ", "conduction_bottom_at": "Γ", "valence_spin_splitting_meV": 0, "conduction_spin_splitting_meV": 0, "conduction_spin_splitting_coefficient_α_eV_Å": "under 0.05"}, "structure": {"cell": {"a": 4.352, "c": 8.648}, "sites": [["Zn", "2a", 0, 0, 0], ["Be", "2c", 0, 0.5, 0.25], ["Ge", "2b", 0, 0, 0.5], ["Ge", "2d", 0, 0.5, 0.75], ["N", "8g", 0.2286, 0.2429, 0.3658]], "relaxed_in": "r²SCAN", "starting_structure": "a calculated one from the Open Quantum Materials Database"}, "ground_state": {"method": "r²SCAN", "program": "dft", "energy_above_hull_meV_per_atom": 38, "magnetic_order": "none"}, "notes_on_the_results": {"notes": ["Without the coupling, the valence edge at Γ has three levels within 227 meV. With it, the second pair of levels there lies 1.0 meV lower than the first, and the third 227 meV lower. The closest fit to one threefold level has a split-off energy of 1.6 meV. That doesn't count as a value, since unrelated levels can fit so small an energy by chance.", "Without the coupling, the conduction edge isn't a threefold level that lies clear of the other bands, so it gets no split-off energy.", "Spins at the valence edge: the band's two branches lie within 1 meV of each other. At Γ the level is fourfold, or nearly, so no one linear coefficient describes it.", "Spins at the conduction edge: the band's two branches lie within 1 meV of each other. Near Γ they have no splitting that is linear in k, or one with a coefficient under 0.05 eV Å."]}, "run_times": {"this_property": ["r²SCAN+SOC single point with band energies (8 atoms, 128 k-points, with a search for the band edges over many further k-points): 18 s on 16 vCPUs (AMD EPYC)."]}}